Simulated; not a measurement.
{"formula": "BaSr2As2", "space_group": "P-3m1", "property": "doping limits", "method": {"name": "r²SCAN+rVV10 supercells of the charged native defects, at one k-point, corrected for their size, and set against HSE06's band edges", "program": "VASP 6.6.1, with our DFT code for the band edges and the permittivity, and pydefect 0.10.1 for the correction", "known_error": "Where two crystals' limits differed by 0.75 eV or more, the one with the lower value had reached the higher measured carrier density in 26 of 26 p-type pairs, mostly against three oxides, and 36 of 47 n-type ones, and in wide gaps the limits can be too hopeful by 0.7 eV or more."}, "notes": ["The limits are from vacancies of Ba, Sr and As; interstitial Ba, Sr and As; the antisites As on Ba, As on Sr, Ba on As and Sr on As. Net charges are in brackets, with any spin. With its electrons paired, each is taken at its usual charges, or, if it has none, at growing charges of both signs, up to one that is too great for it, and beyond 4 only as far as its ions' full charges lead. Unpaired electrons are tried where one of those states has a level for them. A listed state needn't be the defect's stable one anywhere in the gap, and at a high charge may include carriers that the host traps beside it. The supercell has 50 atoms, and its images lie 11.9 Å apart. There, at one mean-value k-point, away from Γ, VASP relaxed 87 defect structures with PBEsol, and then, with r²SCAN+rVV10, each defect's best at each charge that it held. A relaxation stops, often at its first step in the second functional, once it is predicted to gain under 4 meV more in the first or 8 meV in the second, and that gain is counted. One that runs out of steps may have up to 50 meV left. The size correction (after Kumagai and Oba) uses a static permittivity of 13.6 to 15.8 by axis.", "A limit is the Fermi level at which the first of these native defects costs nothing, and says nothing of whether a dopant dissolves or is shallow.", "The remaining notes are on the crystal's structure and ground state.", "The gap in r²SCAN+rVV10 is typically 20 to 30% too narrow, by our tests."], "structure": {"cell": {"a": 5.116, "c": 7.905}, "sites": [["Ba", "1a", 0, 0, 0], ["Sr", "2d", "1/3", "2/3", 0.3496], ["As", "2d", "1/3", "2/3", 0.7591]], "relaxed_in": "r²SCAN+rVV10", "starting_structure": "a calculated one from the Alexandria database"}, "values": {"host_band_gap_eV": 2.02, "p_type_limit_above_valence_band_eV": 0.59, "n_type_limit_below_conduction_band_eV": null, "growth_for_these_limits": "the best for each doping"}, "ground_state": {"method": "r²SCAN+rVV10", "program": "our DFT code", "energy_above_hull_meV_per_atom": 2, "magnetic_order": "none"}, "notes_on_the_results": {"notes": ["Aligned by the mean electrostatic potential, HSE06's valence-band top lies 0.21 eV below r²SCAN+rVV10's, and its conduction-band bottom 0.15 eV above r²SCAN+rVV10's, whose gap is 1.67 eV with the supercell's settings. The chemical potentials are bounded by the crystal's competing phases, calculated in our DFT code with r²SCAN+rVV10 at 0 K. Any lower form of its own formula is ignored. These energies put the crystal 2 meV per atom above its competing phases of other formulas, which is within the functional's error, so it is taken as level with them, which narrows the chemical potentials' range or fixes them.", "p-type limit: 0.59 eV, counted from the valence-band top into the gap. With the Fermi level there, interstitial Sr (2+) costs nothing. This is with chemical potentials, counted from the elements at 0 K, of −1.16 eV for Ba, −1.17 eV for Sr and −1.64 eV for As, in equilibrium with solid Ba₃As₂ (structure by analogy), solid Sr₃As₂ (structure by analogy) and solid Ba₅As₄ (structure by analogy). The limit depends on how stable solid Ba₃As₂, solid Sr₃As₂ and solid Ba₅As₄ really are, for which only a predicted structure was used.", "In that growth, with the Fermi level at the valence-band top, the formation energies, in the order in which the donors would pin it, are −1.18 eV for interstitial Sr (2+), −0.80 eV for interstitial Ba (2+), −0.39 eV for the As vacancy (2+, spin 1/2), −0.36 eV for the As vacancy (3+), 0.75 eV for Sr on As (3+), 0.99 eV for Ba on As (3+), 1.14 eV for interstitial As (3+), 1.13 eV for interstitial As (2+, spin 1/2), 0.59 eV for the As vacancy (+), 1.92 eV for As on Sr (3+), 2.05 eV for Sr on As (2+, spin 1/2), 2.09 eV for As on Sr (2+, spin 1/2), 2.19 eV for Ba on As (2+, spin 1/2), 1.42 eV for interstitial As (+), 2.48 eV for As on Sr (+) and 3.60 eV for Sr on As (+, spin 1). Where a defect costs more at a greater charge, by these energies it never takes that charge with the Fermi level in the gap. For As on Ba (+), Ba on As (+), Ba on As (5+), Ba on As (4+), Sr on As (5+) and Sr on As (4+) there is only a rough estimate from PBEsol, by which each would pin the Fermi level later. Interstitial Sr (2+) has 6 As at 3.34 to 3.41 Å, 6 Sr at 3.45 Å and 2 Ba at 3.99 Å.", "n-type limit: not settled, since the whole cell rearranged around the Ba vacancy (2−), which might pin first. The structures that did settle put it at −0.13 eV or more, counted from the conduction-band bottom into the gap. Only with the Fermi level at that value would the Sr vacancy (2−) cost nothing. This is with chemical potentials, counted from the elements at 0 K, of −0.80 eV for Ba, −0.81 eV for Sr and −2.18 eV for As, in equilibrium with solid Ba₃As₂ (structure by analogy), solid Sr₃As₂ (structure by analogy) and solid Ba₂₀As₁₃ from the Materials Project. The limit depends on how stable solid Ba₃As₂ and solid Sr₃As₂ really are, for which only a predicted structure was used.", "In that growth, with the Fermi level at the conduction-band bottom, the formation energies, in the order in which the acceptors would pin it, are 0.27 eV for the Sr vacancy (2−), 0.89 eV for interstitial As (3−), 1.69 eV for As on Sr (3−), 1.31 eV for interstitial As (2−, spin 1/2), 2.50 eV for As on Sr (2−, spin 1/2), 1.81 eV for interstitial As (−), 1.91 eV for the Sr vacancy (−, spin 1/2), 6.13 eV for Ba on As (3−), 5.28 eV for Ba on As (2−, spin 1/2), 2.99 eV for As on Sr (−) and 5.43 eV for Sr on As (−). Where a defect costs more at a greater charge, by these energies it never takes that charge with the Fermi level in the gap. For As on Ba (−), As on Ba (3−), As on Ba (5−), As on Sr (5−) and Ba on As (−) there is only a rough estimate from PBEsol, by which each would pin the Fermi level later. Around the Sr vacancy (2−), its 4 nearest As (at first 3.08 to 3.24 Å away) move by 0.2 to 0.4 Å outwards.", "As on Ba (3+) is left out, since it doesn't hold that charge here, and takes electrons from the valence band or from distant atoms. The As vacancy (3−), the As vacancy (−), the As vacancy (2−), Sr on As (3−) and Sr on As (2−) are left out, since each doesn't hold that charge here, and gives electrons to the conduction band or to distant atoms. Whether a defect holds a charge was tested only in PBEsol or r²SCAN, so a state that is left out might be held with the Fermi level between r²SCAN's band edge and HSE06's. A hole or an electron in a wide orbital that is made of a band's own states is taken to move with that band's edge from r²SCAN to HSE06. The formation energies above include that change, which is 0.21 eV for the Sr vacancy (−, spin 1/2), 0.29 eV for Ba on As (3−) and 0.58 eV for Sr on As (−)."]}, "run_times": {"this_property": ["Our DFT code, r²SCAN single point, 2 runs (5 atoms): 7 s (75 k-points) and 9 s (288 k-points) on 4 vCPUs (AMD EPYC).", "Our DFT code, r²SCAN single point with band energies, 4 runs (5 atoms, 75 k-points): from 8 s (bands at 21 k-points) to 12 s (bands at 61 k-points) on 4 vCPUs (AMD EPYC), summing to 38 s.", "Our DFT code, HSE06 single point with band energies (5 atoms, 75 k-points, bands at 3 k-points): 32 s on 16 vCPUs (AMD EPYC).", "Our DFT code, r²SCAN single point with band energies (5 atoms, 144 k-points, bands at 4 k-points): 6 s on 4 vCPUs (AMD EPYC).", "Our DFT code, r²SCAN DFPT Γ-point phonons, permittivity and Born charges with their ground state (5 atoms, 108 k-points, further k-points of its own for the field's response): 24 s on 16 vCPUs (AMD EPYC).", "pydefect, finite-size charge corrections, 115 runs: 2 to 5 s each on 4 vCPUs, summing to 4.5 min.", "Its runs, timed or not, include those on the perfect crystal, and any on an element, but not those behind its hull of competing phases."]}}